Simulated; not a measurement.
{"formula": "KOs2O6", "space_group": "Fd-3m", "property": "the elastic constants, and the bulk, shear and Young's moduli, in a hybrid", "method": {"name": "small strains in a hybrid, starting from the crystal as relaxed in PBE0", "program": "dft", "run_in": "PBE0", "in_general": "The crystal is strained slightly along each independent direction, in the hybrid that relaxed it and its own magnetic order. Each cell's atoms are relaxed on a coarse k-mesh, and r²SCAN's change of stress on a fine one corrects for that, except in a magnetic or correlated insulator, or where a strain nearly closes r²SCAN's gap. The moduli are Hill's means at 0 K. The DFT code relaxes the crystal and each strained cell's atoms, and gives the stresses. Our own scripts combine them and fit the constants.", "caveats": ["Those differ slightly, which adds to the error of any difference between the runs, and can by itself fail a check."]}, "caution": "Some of these results are doubtful; see the notes after them.", "values": {"bulk_modulus_in_GPa": null, "shear_modulus_in_GPa": null, "Young's_modulus_in_GPa": null}, "structure": {"origin_choice": 2, "cell": {"a": 10.074}, "sites": [["K", "8a", 0.125, 0.125, 0.125], ["Os", "16d", 0.5, 0.5, 0.5], ["O", "48f", 0.4335, 0.125, 0.125]], "relaxed_in": "PBE0", "starting_structure": "a measured one from the Crystallography Open Database"}, "notes_on_the_results": {"notes": ["The DFT code strained the relaxed crystal in PBE0. Its largest moment is 1.00 μB. Its stresses are corrected for a coarse k-mesh by runs of r²SCAN. r²SCAN has next to no gap there, so that correction is rough. With unscreened exchange a metal's shear constants may be further off. In our tests of HSE06 on six metals, a third fewer k-points along each axis of the coarse mesh moved the bulk modulus by up to 1% and the shear modulus by up to 17%. None of the six had moments, and a magnet's moduli may move more.", "Stiffness: a strain of about 2% moves atoms by up to 0.31 Å, too far for the stresses to be taken as linear in it, so there are no reliable elastic constants. The crystal is very soft along that motion, or unstable. Atoms of the site K move furthest, one of them roughly along c, under the strain ε₃ = +2%, ε₆ = −3%.", "A linear fit to the stresses all the same gives, in GPa, C₁₁ = 200, C₁₂ = 98.4, C₄₄ = 82.5 (atoms relaxed under strains of about 2%, averaged over magnetic domains). Hill's mean of those gives a bulk modulus of 132 GPa and a shear modulus of 68.0 GPa. These numbers may be far off, and don't count as results."], "on_the_method": {"caveats": ["r²SCAN has next to no gap there, so that correction is rough. With unscreened exchange a metal's shear constants may be further off. In our tests of HSE06 on six metals, a third fewer k-points along each axis of the coarse mesh moved the bulk modulus by up to 1% and the shear modulus by up to 17%.", "Its ground state is ferrimagnetic by opposed spins, unequal in size or number, on sites that are all alike in the starting structure."]}}, "run_times": {"this_calculation": ["r²SCAN relaxation in a fixed cell for the elastic constants, 10 runs (36 atoms, 384 k-points, spin-polarised): from 20 min (7 steps) to 3.2 h (23 steps) on 16 vCPUs, summing to 10 h.", "PBE0 relaxation in a fixed cell for the elastic constants (36 atoms, 8 k-points, spin-polarised, 6 steps): 19 min on 16 vCPUs (Intel Xeon).", "PBE0 relaxation in a fixed cell for the elastic constants, 4 runs (36 atoms, 8 k-points, spin-polarised): from 5.3 min (10 steps) to 10 min (12 steps) on 16 vCPUs, summing to 29 min.", "r²SCAN single point for the elastic constants, 14 runs (36 atoms, spin-polarised): from 42 s (8 k-points) to 91 s (18 k-points) on 4 vCPUs (Intel Xeon), summing to 14 min.", "r²SCAN single point for the elastic constants, 4 runs (36 atoms, 18 k-points, spin-polarised): 13 to 29 s each on 16 vCPUs, summing to 70 s.", "r²SCAN single point for the elastic constants, 10 runs (36 atoms, 384 k-points, spin-polarised): 2.9 to 25 min each on 16 vCPUs, summing to 94 min.", "PBE0 single point for the elastic constants, 4 runs (36 atoms, 18 k-points, spin-polarised): 69 s to 2.1 min each on 32 vCPUs, summing to 6.9 min.", "Together these used 208 vCPU-hours."]}}